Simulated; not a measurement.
{"property": "adsorption energy", "adsorbate": "NF3", "adsorbate_name": "nitrogen trifluoride", "adsorbate_formula": "F3N", "surface": "bare Ir(111)", "series": ["Adsorption of fluorinating gases on bare Ir(111), changing the gas", "Adsorption of the compounds MF3 on bare Ir(111), changing the central atom M", "Adsorption of NF3 on the close-packed faces of bare metals, changing the metal"], "definition": "The energy of the slab with one adsorbate, less those of the relaxed clean slab and the free adsorbate, so that a negative one means binding. It has no zero-point, thermal or spin–orbit term.", "method": "Plane-wave PAW DFT, with a dipole correction and Gaussian smearing of 0.2 eV, extrapolated to none. r²SCAN+rVV10 relaxed the slabs at a cutoff of 570 eV with a shifted 2×2 mesh, and their energies are single points with a shifted 3×3 mesh. rev-vdW-DF2 and vdW-DF2 each relaxed the lowest structure and its references again, with no search of its own (so a looser form may be lower in it) and with the slab scaled to its own lattice, at 510 eV (570 for vdW-DF2). The free adsorbate is in a box, at Γ with 0.01 eV of smearing. The DFT code's cutoffs are the middle of a smooth edge, and its single points have its search for lower electronic states. The slab's runs have no spin.", "slab": "The slab was cut from the bulk crystal, with 4 atomic layers. The lowest 2 are held at the bulk's places. Its cell has 64 Ir, and one adsorbate on one side, which is 0.98 per nm².", "search": "The learned potential PET-MAD with D3 and another learned potential proposed poses from 208 starts and 48 further moves. DFT took a few steps in 11 trials, and went on to relax 5. The search was for the whole molecule, and didn't look for its reactions, whose products may lie much lower. Starts were put in contact, so a barrier may lie between the gas and a structure here.", "known_errors": "Against 16 measured energies of NH₃ and small organic molecules on Cu, Ag, Au and Pt, r²SCAN+rVV10 failed our check. It missed them by 0.22 eV on average (31% of their mean), always binding too strongly, and changes between like cases by 0.22 eV (42%). The other methods' errors in the energies were 11% in rev-vdW-DF2, 34% in vdW-DF2 and 55% in RPBE (4 cases). None of those adsorbates had F. Against the RPA on its own structures, on Cu, Ru, Mo and TiN, r²SCAN+rVV10 bound molecules more strongly by 0.42 eV on average (44%, in 38 cases), and atoms and radicals by 0.45 eV (12%, in 17). rev-vdW-DF2 did so by 21% and 13%. In 70 random cases, two searches that were at least as thorough as this one differed by over 0.05 eV in five (by up to 1.2 eV, or about 50%), and in a sixth only one of them found a minimum with the molecule whole. So a lower structure is missed in a few per cent or more. In 25 cases, 1.3 to 2 times the area moved the energy by 0.02 eV on average (1%), and 0.19 at most. On ten metallic faces two more held layers moved CO's and O's energies by 0.06 eV on average (2%), and by 0.13 at most. ", "adsorption_energy_eV": {"vdW-DF2": null}, "why_null": {"vdW-DF2": "It didn't keep this form in that functional. It is split into N (bonded to the surface's Ir) and 3 × F (bonded to the surface's Ir). Within the adsorbate 3 F–N bonds opened."}, "lower_product_from_another_start": {"about": "So in r²SCAN+rVV10 the whole adsorbate is at best metastable. The barrier to this wasn't calculated and may be high, and other products may lie lower.", "binding": "It is split into FN (bonded to the surface's Ir) and 2 × F (bonded to the surface's Ir). Within the adsorbate 2 F–N bonds opened.", "energy_from_the_same_zero_eV": {"r²SCAN+rVV10": -3.27, "rev-vdW-DF2": -2.98, "vdW-DF2": null}, "why_null": {"vdW-DF2": "It didn't keep this form in that functional. It is split into N (bonded to the surface's Ir) and 3 × F (bonded to the surface's Ir). Within the adsorbate 3 F–N bonds opened."}}, "in_r²SCAN+rVV10": {"geometry": {"about": "A bond here is a distance within 0.4 Å of the sum of two covalent radii, or 0.3 Å with H.", "binding": "Its N is bonded to 1 Ir of the surface.", "bonds_to_the_surface": {"adsorbate N (which had bonds to 3 F) to surface Ir": {"ang": [2.03], "bond_index_ICOBI": [0.5]}}, "height_of_its_lowest_N_over_the_outermost_Ir_ang": 2.18, "its_most_changed_bonds_free_and_adsorbed_ang": {"F–N": [[1.381, 1.398], [1.381, 1.397], [1.381, 1.397]]}, "angles_free_and_adsorbed_deg": {"at its bonded N": [[101.6, 101.6, 101.6], [100.5, 100.5, 100.6]]}, "largest_move_in_the_slab_but_for_H_ang": {"Ir": 0.16}, "shortest_distance_to_its_periodic_images_ang": 8.79}, "parts_of_the_energy_eV": {"straining_the_slab": 0.16, "straining_the_adsorbate": 0.02, "joining_the_two_in_those_shapes": -0.67}, "rVV10's_term_within_the_whole_eV": -0.3, "bader_charges_e": {"net_on_the_adsorbate's_atoms": -0.11, "at_its_closest_bonds_before_and_after": {"adsorbate N (which had bonds to 3 F)": [0.88, 0.71], "surface Ir": [-0.07, 0.11]}}, "dipole_of_the_free_adsorbate_debye": 0.22, "work_function_clean_and_covered_eV": [5.63, 5.33], "d_band_centre_of_the_clean_site_from_the_fermi_level_eV": {"Ir": -2.32}, "vibrations": {"about": "Harmonic and unscaled. The slab is fixed. Modes against the surface are rough, and those under 100 cm⁻¹ aren't listed.", "free_per_cm": [1048, 856, 853, 647, 484, 484], "adsorbed_per_cm": [767, 705, 703, 639, 471, 471, 250, 250, 163], "change_of_zero_point_energy_on_adsorption_eV": 0.01}, "structure": {"about": "In Å, from the slab's nearest atom, with z along the outward normal.", "cell_ang": [[10.844, 0.0, 0.0], [-5.422, 9.391, 0.0], [0.0, 0.0, 24.0]], "adsorbate": ["N 0.00 0.00 2.03", "F -0.34 -1.19 2.67", "F 1.20 0.31 2.67", "F -0.87 0.89 2.67"], "nearest_atoms_of_the_slab": ["Ir 0.00 0.00 0.00", "Ir -1.36 2.37 -0.17", "Ir -1.37 -2.36 -0.17", "Ir 2.74 0.00 -0.17", "Ir -2.74 -0.01 -0.16", "Ir 1.36 2.37 -0.17", "Ir 1.37 -2.37 -0.17", "Ir -4.07 2.35 -0.16", "Ir 0.00 -4.70 -0.16", "Ir 4.07 2.35 -0.16"]}}, "as_the_other_functionals_relaxed_it": {"rev-vdW-DF2": {"lattice_longer_by_percent": 0.6, "bond_from_its_N_to_Ir_ang": 1.98}}, "orbital_levels_from_the_vacuum_eV": {"about": "An empty level within 1.2 eV of the vacuum is left out.", "r²SCAN+rVV10": {"free_adsorbate": {"highest_filled": -9.03}}}, "runs_below": "They are those on the slab with its adsorbate, and any that ran out of memory. The references' had like inputs, and are left out with their warnings. The first steps were stopped after six on purpose, which the DFT code can call a failure.", "run_times": ["relaxations with a learned potential, and not DFT (68 atoms): 13 s on one shared H100.", "search for poses with the learned potential PET-MAD-S 1.6.0 and D3 (68 atoms): 702 s on 16 vCPUs (AMD EPYC).", "r²SCAN+rVV10 first steps from several poses in the DFT code, 4 runs (68 atoms): 379 to 1,294 s each on 8 vCPUs (AMD EPYC, Intel Xeon).", "r²SCAN+rVV10 relaxation, 3 runs (68 atoms): 119 to 738 s each on 8 vCPUs (AMD EPYC, Intel Xeon).", "r²SCAN+rVV10 forces at displaced structures, for vibrations, in the DFT code (68 atoms): 2,338 s on 8 vCPUs (Intel Xeon).", "r²SCAN+rVV10 single point, 4 runs (68 atoms): 273 to 723 s each on 8 vCPUs (AMD EPYC, Intel Xeon).", "rev-vdW-DF2 relaxation, 2 runs (68 atoms): 102 to 189 s each on 8 vCPUs (AMD EPYC, Intel Xeon).", "rev-vdW-DF2 single point, 2 runs (68 atoms): 95 to 105 s each on 8 vCPUs (AMD EPYC, Intel Xeon).", "vdW-DF2 relaxation, 2 runs (68 atoms): 472 to 1,507 s each on 8 vCPUs (AMD EPYC, Intel Xeon).", "vdW-DF2 single point, 2 runs (68 atoms): 107 to 198 s each on 8 vCPUs (AMD EPYC, Intel Xeon)."]}